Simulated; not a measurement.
{"formula": "Cs2CdCl3F", "space_group": "Immm", "property": "electric field gradients and quadrupole couplings", "method": {"name": "r²SCAN+rVV10", "program": "dft", "known_error": "In our tests on 74 crystals, 83 quadrupole couplings of various elements lay typically 10% from the measured ones, and within 25% four times in five, though small ones can be far off."}, "notes": ["The gradients are for atoms at rest. Vzz is the tensor's principal value of largest size. A coupling is the size of eQVzz/h, for the isotope's tabulated quadrupole moment Q (Stone, IAEA, INDC(NDS)-0833, 2021). A site's number counts its element's sites in the structure's order.", "The remaining notes are on the crystal's structure and ground state.", "The gap of a halide in r²SCAN+rVV10 is typically 25 to 35% too narrow, by our tests."], "values": {"sites": {"Cs": {"Vzz_1e21_V_per_m2": -1.87, "asymmetry": 0.52, "isotope": "133Cs", "quadrupole_coupling_size_MHz": 0.155, "highest_NQR_line_MHz": 0.032}, "Cd": {"Vzz_1e21_V_per_m2": 4.76, "asymmetry": 0.44}, "Cl1": {"Vzz_1e21_V_per_m2": 10.4, "asymmetry": 0.03, "Vzz_axis": "along b (towards a neighbouring Cd)", "isotope": "35Cl", "quadrupole_coupling_size_MHz": 20.6, "highest_NQR_line_MHz": 10.3}, "Cl2": {"Vzz_1e21_V_per_m2": 6.99, "asymmetry": 0.14, "Vzz_axis": "along c (towards a neighbouring Cd)", "isotope": "35Cl", "quadrupole_coupling_size_MHz": 13.8, "highest_NQR_line_MHz": 6.93}, "F": {"Vzz_1e21_V_per_m2": 9.83, "asymmetry": 0.07}}}, "structure": {"cell": {"a": 4.511, "b": 5.296, "c": 17.171}, "sites": [["Cs", "4i", 0, 0, 0.3548], ["Cd", "2a", 0, 0, 0], ["Cl", "2d", 0.5, 0, 0.5], ["Cl", "4i", 0, 0, 0.1527], ["F", "2b", 0, 0.5, 0.5]], "relaxed_in": "r²SCAN+rVV10", "starting_structure": "a calculated one from the Alexandria database"}, "ground_state": {"method": "r²SCAN+rVV10", "program": "dft", "energy_above_hull_meV_per_atom": 23, "magnetic_order": "none"}, "notes_on_the_results": {"notes": ["By Löwdin's projections, Cl1's p orbital along the axis of Vzz holds 1.81 electrons, and the two across it 1.86 each on average; Cl2's p orbital along the axis of Vzz holds 1.80 electrons, and the two across it 1.86 each on average. These counts move charge from anions to cations, so they compare only between sites with like neighbours, and to about 0.03 electron. In our tests an imbalance of under 0.2 electron followed the gradient poorly."]}, "run_times": {"this_property": ["r²SCAN+rVV10 single point with electric field gradients (7 atoms, 240 k-points): 25 s on 4 vCPUs (Intel Xeon).", "r²SCAN+rVV10 single point (7 atoms, 240 k-points): 18 s on 4 vCPUs (Intel Xeon).", "Together these used 2.9 vCPU-minutes."]}}